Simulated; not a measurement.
{"formula": "Ba6IrPdAu2", "space_group": "R3", "property": "Mössbauer parameters", "of": {"nucleus": "193Ir"}, "method": {"name": "r²SCAN", "program": "dft", "known_error": "These runs use's own PAW data, which differ from the ground state's."}, "notes": ["Spin–orbit coupling is left out, which can move the gradients at and beside Ir and Au. In our tests it moved some heavy elements' by next to nothing, and Bi's in Bi₂Se₃ by over half."], "values": {"sites": {"Ir": {"isomer_shift_mm_per_s": 3.05, "quadrupole_splitting_mm_per_s": -0.12, "Vzz_1e21_V_per_m2": -0.8, "asymmetry": 0, "Vzz_axis": "along c"}}}, "structure": {"cell": {"a": 7.98, "c": 22.334}, "sites": [["Ba", "9b", 0.0059, 0.3649, 0], ["Ba", "9b", 0.0362, 0.6868, 0.8383], ["Ir", "3a", 0, 0, 0.2566], ["Pd", "3a", 0, 0, 0.7555], ["Au", "3a", 0, 0, 0.0718], ["Au", "3a", 0, 0, 0.5759]], "relaxed_in": "r²SCAN", "starting_structure": "a calculated one from the Alexandria database"}, "ground_state": {"method": "r²SCAN", "program": "dft", "energy_above_hull_meV_per_atom": null, "magnetic_order": "none"}, "notes_on_the_results": {"notes": ["The parameters are for atoms at rest. Velocities are for the γ ray of 73 keV. The splitting has the sign of eQVzz, for the ground level's tabulated quadrupole moment Q of +751 mb (Stone, IAEA, INDC(NDS)-0833, 2021).", "At Ir, a coarser mesh of k-points changes the quadrupole splitting by 0.02 mm/s.", "By Löwdin's projections in the DFT code, Ir's d orbitals hold 8.36 electrons, and dxy + dx²−y² − (dxz + dyz)/2 − dz² is +0.01, with z along the axis of Vzz. These counts move charge from anions to cations, so they compare only between sites with like neighbours, and to about 0.03 electron. A positive imbalance makes Vzz more positive, but uneven p orbitals, which aren't counted, often outweigh it.", "The isomer shift is against Ir metal, from the density at the nucleus by a straight line that is fitted to the measured shifts of 7 sites. So few sites make the known error itself unsure, and five of them are complex ions, which we calculated in salts of our own choice.", "The remaining notes are on the crystal's structure and ground state.", "We don't give the energy above the hull, which is in doubt."]}, "run_times": {"this_property": ["r²SCAN single point with electric field gradients (10 atoms, 11×11×11 k-mesh): 5.3 min on 16 vCPUs (Intel Xeon).", "r²SCAN single point with electric field gradients on a coarser k-mesh as a check (10 atoms, 448 k-points): 3.7 min on 4 vCPUs (Intel Xeon).", "r²SCAN single point (10 atoms, 245 k-points): 25 s on 16 vCPUs (AMD EPYC).", "Together these used 1.8 vCPU-hours."]}}